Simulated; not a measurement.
{"formula": "Cu3AmTe3", "space_group": "R-3", "property": "relaxed structure and formation energy", "method": {"name": "r²SCAN", "program": "dft", "known_error": "On compounds of Pa to Cm in our tests, with or without rVV10, it missed over 50 measured formation enthalpies by 0.07 to 0.08 eV per atom and 147 volumes by 2.2% on average."}, "notes": ["DFT took every step of the relaxation. No distortion of lower symmetry was looked for, except any that an order of spins or orbitals brings, so the crystal may be unstable against one.", "The values with spin–orbit coupling rest on a further run, with no atom moved and the spins started along c. All the others leave it out. With Pa to Cm we haven't tested the coupling's effect on the formation energy against measurement, and it can differ much between functionals and between programs.", "The hull is built from a list of measured and predicted phases of these elements, in the same method. Most of those were relaxed by a learned potential and then loosely by DFT, which in a few left the potential's cell as it was.", "In our tests the cohesive energies of 22 transition metals missed by 0.4 eV per atom on average, and a compound carries its elements' errors in proportion.", "In our tests the cohesive energies of Th to Cm missed by up to 1 eV per atom.", "The density takes Am's mass number as 243.", "The states at the Fermi level are averaged over about 0.1 eV.", "Nearly all the compounds of Am from which the hull is built are copies of like elements' compounds, so a missing competing phase is likelier than usual.", "A partly filled 5f shell has several states in r²SCAN, and a calculation can end in one that is up to 0.1 eV per atom above the lowest, with another gap and another ranking of the magnetic orders. In our tests, r²SCAN's volumes for metals with moments on americium ran from 4 to 15% too large. In our tests against measurement, r²SCAN bound trivalent americium too weakly, by about 0.8 eV for each Am atom, and tetravalent by 0.4. So it can make americium divalent where it really isn't.", "The moments on americium are the spins alone, without the orbital moment. In trivalent americium, the usual kind, the orbital moment cancels the spin, so americium may really have no moment.", "Americium has no stable isotope, so this crystal is radioactive.", "DFT can miss strong correlation in the 5f bands of americium, so the real states at the Fermi level may be quite different.", "r²SCAN can give a metal moments that are too large, or that the real one lacks, and can choose the wrong order."], "values": {"formation_energy_eV_per_atom": -0.538, "energy_above_hull_meV_per_atom": 29, "cohesive_energy_eV_per_atom": 3.51, "band_gap_eV": 0.0, "states_at_fermi_level_per_eV_per_atom": 0.49, "unenhanced_sommerfeld_coefficient_mJ_per_K2_per_mol_of_atoms": 1.16, "density_g_per_cm3": 7.83, "volume_Å3_per_atom": 24.72, "magnetic_order": "ferromagnetic", "kind_of_order_is_decided_in_this_method": true, "net_moment_μB_per_formula_unit": 6.19, "formation_energy_with_spin_orbit_eV_per_atom": -0.533, "band_gap_with_spin_orbit_eV": 0.0, "states_at_fermi_level_with_spin_orbit_per_eV_per_atom": 0.57, "dimensions_of_bonding": 3, "is_polar": false, "nearest_neighbours_Å": {"Cu–Te": 2.58, "Am–Te": 3.14}, "neighbours": {"Cu": "4 Te (1 at 2.58, 2 at 2.63 and 1 at 2.68 Å), 3 Cu (2 at 2.94 and 1 at 3.23 Å) and 2 Am at 3.61 and 3.70 Å [CuTe₄ tetrahedron, angles 102 to 115°]", "Am": "6 Te (3 at 3.14 and 3 at 3.15 Å) and 6 Cu (3 at 3.61 and 3 at 3.70 Å) [AmTe₆ octahedron, angles 88 to 94°]", "Te": "4 Cu (1 at 2.58, 2 at 2.63 and 1 at 2.68 Å) and 2 Am at 3.14 and 3.15 Å"}, "lowest_mixture_of_other_formulas": [{"formula": "Cu7Te4", "space_group": "P-3m1", "share_of_atoms": 0.673, "formation_energy_eV_per_atom": -0.081, "structure_is_from": "OQMD"}, {"formula": "Am5Te6", "space_group": "C2/m", "share_of_atoms": 0.281, "formation_energy_eV_per_atom": -1.623, "structure_is_by_analogy": true}, {"formula": "AmTe2", "space_group": "P4/nmm", "share_of_atoms": 0.046, "formation_energy_eV_per_atom": -1.229, "structure_is_by_analogy": true}], "energy_above_that_mixture_meV_per_atom": 29}, "structure": {"cell": {"a": 7.428, "c": 21.727}, "sites": [["Cu", "18f", 0.008, 0.357, 0.1264], ["Am", "6c", 0, 0, 0.3342], ["Te", "18f", 0.0031, 0.3212, 0.9138]], "relaxed_in": "r²SCAN", "before_relaxation": {"source": "a guess, made by putting other elements into another crystal's structure, with its cell estimated from like compounds, by learned potentials and a fit to DFT's volumes", "space_group": "R-3", "cell": {"a": 7.527, "c": 21.29}, "sites": [["Cu", "18f", 0.0159, 0.3713, 0.1243], ["Am", "6c", 0, 0, 0.3355], ["Te", "18f", 0.0049, 0.3147, 0.9164]]}}, "notes_on_the_results": {"notes": ["Through its 4 Te, Cu shares edges with 3 Cu and 2 Am, and corners with 6 Cu (Cu–Te–Cu 103 to 118°) and 4 Am. Through its 6 Te, Am shares edges with 6 Cu and 3 Am, and corners with 12 Cu.", "The formation energy is relative to fcc Cu, distorted double hcp Am (antiferromagnetic in r²SCAN, unlike the real metal) and trigonal Te.", "Another structure of this formula, one built by analogy with a form of ErCu₃Te₃, in space group Pnnm, lies 8 meV per atom above the crystal.", "The relaxed crystal is itself among the listed phases, one built by analogy with a form of SmCu₃Te₃."]}, "run_times": {"relaxation_and_ground_state": ["r²SCAN single point, 2 runs (14 atoms, spin-polarised): 53 s (50 k-points, light settings) and 68 s (3×3×3 k-mesh) on 4 vCPUs (Intel Xeon).", "r²SCAN single point, 16 runs (spin-polarised): from 19 s (28 atoms, 50 k-points, light settings) to 3.2 min (28 atoms, 196 k-points) on 16 vCPUs, summing to 19 min.", "r²SCAN relaxation (14 atoms, 5×5×5 k-mesh, spin-polarised, 7 steps): 2.2 min on 16 vCPUs (Intel Xeon).", "r²SCAN single point with band energies, 4 runs (14 atoms, 392 k-points, spin-polarised): from 53 s (bands at 7 k-points) to 3.9 min (bands at 31 k-points) on 16 vCPUs, summing to 7.0 min.", "r²SCAN single point with density of states (14 atoms, 4×4×4 k-mesh, 8×8×8 k-mesh for the density of states, spin-polarised): 97 s on 16 vCPUs (Intel Xeon).", "r²SCAN+SOC single point with density of states (14 atoms, 4×4×4 k-mesh, 8×8×8 k-mesh for the density of states): 9.4 min on 16 vCPUs (Intel Xeon).", "Together these used 11 vCPU-hours."]}}